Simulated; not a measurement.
{"formula": "Ca3Bi2Te6", "space_group": "R-3m", "property": "lattice thermal conductivity", "of": {"temperature_K": 300}, "method": {"name": "the phonons' Boltzmann equation with three-phonon, four-phonon and isotope scattering, and wave-like tunnelling between branches, on forces from r²SCAN+rVV10", "program": "The DFT code, phono3py 4.13 and FourPhonon 1.3, with our own scripts for the force constants", "known_error": "In our test of r²SCAN+rVV10 near 300 K on 14 crystals of layers or chains, and none of molecules, it was typically a factor of 1.4 from the measured value, and mostly too high."}, "notes": ["The crystal is taken as perfectly ordered, and any mixing of its elements on one kind of site, as in a solid solution, would usually lower the conductivity, and greatly if their masses differ widely.", "The conductivity is a mean over directions, for the perfect lattice as it is at 0 K, whether or not that survives to this temperature.", "The force constants were fitted to the forces in 92 randomly displaced supercells, with Born charges found by perturbation theory with r²SCAN.", "The strongest bonds set the cubic forces' share, which says little of a loosely held atom.", "The carriers' medians are weighted by the heat that each mode carries, and that of the free path needn't be the product of the other two. These medians follow whichever modes still carry the heat, so more scattering can raise them.", "Branches are counted from the lowest at each wavevector.", "The phonons' mesh has 729 wavevectors, and a listed mode's share of the heat is that of all its equivalent wavevectors together. The modes nearest Γ also stand for the longer waves that the mesh misses, so their shares, and those of the lowest frequencies, depend on the mesh.", "Tunnelling between branches is in the conductivity, and is left out of the shares of the heat and of the medians.", "An element's sites are numbered in the order in which the structure lists them.", "Wavevectors q are in the reciprocal axes of the conventional cell.", "The vibrations are calculated without spin–orbit coupling, which can shift them with such heavy atoms.", "The remaining notes are on the crystal's structure and ground state.", "The ground state's two gaps alone don't show whether spin–orbit coupling has inverted the bands.", "Without spin–orbit coupling, the gap in r²SCAN+rVV10 of a compound of Pb, Bi or Po can be far wider than the real one, as it is in PbTe and Bi₂Te₃.", "With spin–orbit coupling a gap in r²SCAN+rVV10 is usually too narrow, unless the bands are inverted, so it needn't be nearer the real one than the gap without."], "caution": "Some of these results are doubtful; see the notes after them.", "structure": {"cell": {"a": 4.446, "c": 64.549}, "sites": [["Ca", "3a", 0, 0, 0], ["Ca", "6c", 0, 0, 0.2762], ["Bi", "6c", 0, 0, 0.4509], ["Te", "6c", 0, 0, 0.0858], ["Te", "6c", 0, 0, 0.1899], ["Te", "6c", 0, 0, 0.3619]], "relaxed_in": "r²SCAN+rVV10", "starting_structure": "a calculated one, made by putting other elements into a structure from the Materials Project or the Crystallography Open Database and relaxing it with the learned potential PET-OMat"}, "values": {"conductivity_W_per_m_K": 2.0, "conductivity_by_axis_W_per_m_K": null, "isotopically_pure_conductivity_W_per_m_K": 2.0, "conductivity_in_100_nm_grains_W_per_m_K": 1.5, "frequency_below_which_heat_is_carried_in_100_nm_grains_cm-1": {"50%": 42, "90%": 89}, "percent_of_heat_by_the_lowest_three_branches_in_100_nm_grains": 36, "lattice_thermal_diffusivity_mm2_per_s": 1.6, "isochoric_heat_capacity_MJ_per_m3_K": 1.21, "heat_carriers": {"median_free_path_nm": 27, "median_speed_km_per_s": 1.4, "median_lifetime_ps": 18, "percent_of_heat_capacity_that_carries_half_the_heat": 2.1}, "frequency_below_which_heat_is_carried_cm-1": {"50%": 35, "90%": 78}, "percent_of_heat_by_frequency_cm-1": {"0 to 20": 22, "20 to 40": 36, "40 to 60": 22, "60 to 80": 11, "80 to 100": 3, "100 to 120": 3, "over 120": 4}, "percent_of_heat_by_branch": {"1": 14, "2": 17, "3": 12, "4": 8, "5": 11, "6": 14, "7 to 33": 25}, "modes_that_carry_the_most_heat": [{"branch": 3, "at": "q = (0, 0, 1/3)", "equivalent_wavevectors": 2, "frequency_cm-1": 5, "speed_km_per_s": 2.6, "lifetime_ps": 1000, "percent_of_heat": 3.0}, {"branch": 6, "at": "q = (1/9, 0, 1/3)", "equivalent_wavevectors": 6, "frequency_cm-1": 31, "speed_km_per_s": 2.8, "lifetime_ps": 30, "percent_of_heat": 2.7}, {"branch": 2, "at": "q = (0, 1/9, 2/3)", "equivalent_wavevectors": 6, "frequency_cm-1": 18, "speed_km_per_s": 1.8, "lifetime_ps": 58, "percent_of_heat": 2.1}, {"branch": 6, "at": "q = (1/9, 0, 0)", "equivalent_wavevectors": 6, "frequency_cm-1": 32, "speed_km_per_s": 2.8, "lifetime_ps": 20, "percent_of_heat": 2.0}, {"branch": 2, "at": "q = (0, 1/9, 1/3)", "equivalent_wavevectors": 6, "frequency_cm-1": 18, "speed_km_per_s": 2.1, "lifetime_ps": 39, "percent_of_heat": 2.0}, {"branch": 2, "at": "q = (0, 1/9, 1)", "equivalent_wavevectors": 6, "frequency_cm-1": 18, "speed_km_per_s": 1.6, "lifetime_ps": 79, "percent_of_heat": 1.8}, {"branch": 2, "at": "q = (1/9, 0, 0)", "equivalent_wavevectors": 6, "frequency_cm-1": 20, "speed_km_per_s": 2.2, "lifetime_ps": 25, "percent_of_heat": 1.5}, {"branch": 2, "at": "q = (0, 1/9, 4/3)", "equivalent_wavevectors": 6, "frequency_cm-1": 18, "speed_km_per_s": 1.4, "lifetime_ps": 79, "percent_of_heat": 1.3}], "heat_capacity_weighted_anharmonic_linewidth_percent_of_frequency": 1.5, "cubic_forces_at_classical_thermal_displacements_percent_of_harmonic": 22, "four_phonon_percent_of_heat_carrying_phonons_scattering": 9, "tunnelling_percent_of_conductivity": 9}, "ground_state": {"method": "r²SCAN+rVV10", "program": "dft", "energy_above_hull_meV_per_atom": 15, "magnetic_order": "none"}, "notes_on_the_results": {"notes": ["The values by direction aren't settled, since the mesh of phonons is too coarse for them.", "The conductivity would be 11% higher without four-phonon scattering, and 3% lower in the relaxation-time approximation.", "Our own correction for the longest sound waves, which phono3py's mesh samples poorly, has taken 5% off the conductivity.", "The grains' walls are taken to scatter every phonon. The conductivity in grains includes 0.15 W/(m K) of tunnelling, which was calculated again with the walls' scattering added to the modes' widths.", "Tunnelling isn't calculated again for the mean values without four-phonon scattering and with one isotope of each element, but is held at 0.17 W/(m K).", "By the fitted force constants, the lowest optical mode at Γ is 22 cm⁻¹, moving the atoms mostly perpendicular to c, with 58% of its kinetic energy on Bi and 40% on Te (24% on Te2 and 14% on Te1); and the lowest mode of the waves that double the cell, at q = (0, 0, 3/2), is 12 cm⁻¹, moving the atoms mostly perpendicular to c, with 58% of its kinetic energy on Te (23% on Te3 and 19% on Te1), 32% on Bi and 10% on Ca. Under 40 cm⁻¹ the fit can be off by tens of cm⁻¹, and can hide a weak instability. A mode can be low because its atoms are heavy, so these shares needn't show which atom is held most loosely.", "A separate calculation of its harmonic spectrum, by frozen waves, found no imaginary mode at its own wavevectors."]}, "run_times": {"this_property": ["Drawing of randomly displaced supercells: 1 s on 4 vCPUs (AMD EPYC).", "r²SCAN+rVV10 single point, 96 runs: from 10 s (33 atoms, 8 k-points) to 75 s (55 atoms, 24 k-points) on 16 vCPUs, summing to 29 min.", "r²SCAN DFPT permittivity and Born charges with their ground state (11 atoms, 100 k-points, further k-points of its own for the field's response): 52 s on 16 vCPUs (AMD EPYC).", "phono3py and FourPhonon, phonon Boltzmann transport with three-phonon scattering and randomly sampled four-phonon processes, after a fit of force constants to given forces (11 atoms, 729 three-phonon q-points): 7.4 min on 16 vCPUs (AMD EPYC).", "Together these used 10 vCPU-hours."]}}